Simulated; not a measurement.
{"formula": "CaYAgZn", "space_group": "P4mm", "property": "plasma frequency and Fermi velocity", "method": {"name": "r²SCAN", "program": "The DFT code and BoltzTraP2 26.3.1", "known_error": "In our tests on 28 metals, its plasma frequencies missed the measured ones by 13% in the median and were mostly too high, most of all in the magnets Fe and FeSn, at 1.7 and 2.6 times the measured."}, "notes": ["BoltzTraP2 interpolated the bands from 495 irreducible k-points. The sums over the Fermi surface are at 300 K, without spin–orbit coupling. The plasma frequency is Drude's, unscreened. All electrons are taken to have one mean free path λ, which isn't calculated. Correlations that make electrons heavier are left out."], "values": {"plasma_frequency_eV": 3.81, "rms_fermi_velocity_1e5_m_per_s": 4.66, "resistivity_times_mean_free_path_1e-16_ohm_m2": 16.7, "lowest_plasma_frequency_eV": 3.26, "highest_plasma_frequency_eV": 4.06, "resistivity_times_mean_free_path_along_best_axis_1e-16_ohm_m2": 15.2, "resistivity_times_mean_free_path_along_worst_axis_1e-16_ohm_m2": 21.1}, "structure": {"cell": {"a": 3.622, "c": 7.307}, "sites": [["Ca", "1a", 0, 0, 0], ["Y", "1a", 0, 0, 0.4904], ["Ag", "1b", 0.5, 0.5, 0.7266], ["Zn", "1b", 0.5, 0.5, 0.2664]], "relaxed_in": "r²SCAN", "starting_structure": "a calculated one from the Alexandria database"}, "ground_state": {"method": "r²SCAN", "program": "dft", "energy_above_hull_meV_per_atom": 35, "magnetic_order": "none"}, "notes_on_the_results": {"notes": ["The plasma frequency is 4.06 eV in the ab plane and 3.26 along c, with a root mean square of 3.81. On their own k-mesh, these sums have 0.61 states per eV and atom at the Fermi level.", "The resistivity times λ is 15.2 × 10⁻¹⁶ Ω m² in the ab plane and 21.1 along c, with a harmonic mean of 16.7."]}, "run_times": {"this_property": ["r²SCAN single point with band energies, 5 runs (4 atoms, 486 k-points): from 12 s (bands at 90 k-points) to 32 s (bands at 320 k-points) on 4 vCPUs (AMD EPYC), summing to 2.0 min.", "BoltzTraP2, band interpolation and Boltzmann transport, 3 runs (4 atoms, 4 bands): from 6 s (90 irreducible k-points) to 7 s (495 irreducible k-points) on 4 vCPUs (Intel Xeon), summing to 19 s.", "Together these used 9.4 vCPU-minutes."]}}